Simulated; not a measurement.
{"formula": "C11H15ClN2O3S", "space_group": "P-1", "property": "orbital make-up of the electronic states", "method": {"name": "r²SCAN+rVV10, with Löwdin's projections of the states", "program": "our DFT code", "known_error": "In our tests on 61 crystals, our DFT code and VASP agreed within 0.05 eV on a centre and 1 point on a share nine times in ten, but another choice of orbitals often changes a share by 10 to 60% of itself, and typically moves a centre by 0.1 eV, or by 0.3 for an early metal's d and 0.7 for a metal's p."}, "notes": ["Our DFT code projects the states on free atoms' orbitals, made orthogonal by Löwdin's method, and our own script averages over energy, so counts and shares are approximate.", "A shell's centre is the mean energy of the middle 80% of its filled states, over all its element's atoms, and its marks are the means around their 10% and 90% points. Its count includes its share of the bonds, so a formally empty shell has one too.", "Energies are from the valence-band top, and states are counted down to −12 eV. A shell may have gaps between its marks, so its centre is a mean and needn't be a level. Weight in a distant band can pull a mark far out, and the centre too.", "The shares of the highest filled and the lowest empty state are means over any states that are degenerate with them. Those within 0.3 eV can differ, since a flatter band nearby can outweigh that state.", "The rest of the states lies in shells that aren't named, such as most elements' outer s, or in no orbital, as between the atoms.", "The remaining notes are on the crystal's structure and ground state.", "In a crystal of molecules, the gap in r²SCAN+rVV10 was typically 35 to 45% narrower than by G₀W₀ in our tests."], "caution": "Some of these results are doubtful; see the notes after them.", "values": {"filled_shells": {"C 2p": {"electrons_per_atom": 2.8, "centre_eV": -4.62, "lower_mark_eV": -9.1, "upper_mark_eV": -1.2}, "H 1s": {"electrons_per_atom": 0.7, "centre_eV": -5.47, "lower_mark_eV": -9.7, "upper_mark_eV": -2.2}, "O 2p": {"electrons_per_atom": 4.8, "centre_eV": -3.39, "lower_mark_eV": -7.1, "upper_mark_eV": -1.1}, "N 2p": {"electrons_per_atom": 4.0, "centre_eV": -5.29, "lower_mark_eV": -9.9, "upper_mark_eV": -0.9}, "S 3p": {"electrons_per_atom": 1.6, "centre_eV": -7.36, "lower_mark_eV": -10.3, "upper_mark_eV": -4.3}, "Cl 3p": {"electrons_per_atom": 5.2, "centre_eV": -2.02, "lower_mark_eV": -5.1, "upper_mark_eV": -1.0}}, "shares_within_0.3_eV_of_the_valence_band_top_percent": {"C 2p": 57, "N 2p": 29, "O 2p": 12, "H 1s": 1, "the rest": 1}, "shares_within_0.3_eV_of_the_conduction_band_bottom_percent": {"C 2p": 75, "O 2p": 11, "H 1s": 3, "N 2p": 3, "S 3p": 3, "the rest": 6}, "shares_of_the_highest_filled_state_percent": {"C 2p": 51, "N 2p": 31, "O 2p": 14, "H 1s": 1, "Cl 3p": 1, "the rest": 1}, "shares_of_the_lowest_empty_state_percent": {"C 2p": 73, "O 2p": 12, "H 1s": 4, "S 3p": 3, "N 2p": 3, "the rest": 5}}, "structure": {"cell": {"a": 8.347, "b": 8.444, "c": 10.254, "alpha": 75.62, "beta": 85.82, "gamma": 62.54}, "sites": [["C", "2i", -0.0034, 0.1259, 0.0978], ["C", "2i", 0.0638, 0.4424, 0.8061], ["C", "2i", 0.1077, 0.315, 0.9316], ["C", "2i", 0.1436, 0.0195, 0.7178], ["C", "2i", 0.1727, 0.8888, 0.8559], ["C", "2i", 0.1906, 0.4931, 0.7409], ["C", "2i", 0.2796, 0.1821, 0.5408], ["C", "2i", 0.2796, 0.2427, 0.9933], ["C", "2i", 0.3101, 0.0443, 0.6743], ["C", "2i", 0.3627, 0.4166, 0.8016], ["C", "2i", 0.4053, 0.2941, 0.9278], ["H", "2i", 0.0715, 0.4963, 0.2391], ["H", "2i", 0.0304, 0.1535, 0.7198], ["H", "2i", 0.105, 0.9684, 0.6436], ["H", "2i", 0.1531, 0.6506, 0.0525], ["H", "2i", 0.1549, 0.5939, 0.6449], ["H", "2i", 0.1641, 0.3148, 0.5412], ["H", "2i", 0.2117, 0.9388, 0.931], ["H", "2i", 0.2834, 0.7519, 0.8579], ["H", "2i", 0.2531, 0.805, 0.2798], ["H", "2i", 0.3133, 0.15, 0.092], ["H", "2i", 0.3488, 0.0962, 0.7484], ["H", "2i", 0.373, 0.6837, 0.4333], ["H", "2i", 0.3984, 0.2017, 0.5113], ["H", "2i", 0.4249, 0.9127, 0.67], ["H", "2i", 0.4633, 0.7593, 0.0236], ["O", "2i", 0.1472, 0.0108, 0.1491], ["O", "2i", 0.3736, 0.515, 0.1684], ["O", "2i", 0.4377, 0.6412, 0.6174], ["N", "2i", 0.0267, 0.7294, 0.0078], ["N", "2i", 0.3271, 0.6796, 0.3453], ["S", "2i", 0.4709, 0.5226, 0.2759], ["Cl", "2i", 0.2272, 0.1097, 0.4038]], "relaxed_in": "r²SCAN+rVV10", "starting_structure": "a measured one from the Crystallography Open Database"}, "ground_state": {"method": "r²SCAN+rVV10", "program": "our DFT code", "energy_above_hull_meV_per_atom": 202, "magnetic_order": "none"}, "notes_on_the_results": {"notes": ["What a shell has below the lowest energy that is counted, as in the 2s bands of N, O and F, is left out, so its count can be short. That limit may run through a band here, so the marks and centres of S 3p may depend on it.", "The remaining notes are on the crystal's structure and ground state.", "Its volume ends 7% smaller than in the measured structure from which it began. The calculation leaves out thermal and zero-point expansion."]}, "run_times": {"this_property": ["Our DFT code, r²SCAN+rVV10 single point with density of states (66 atoms, 48 k-points, 384-point k-mesh for the density of states): 2.1 min on 16 vCPUs (AMD EPYC)."]}}